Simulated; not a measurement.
{"capacitor": "A film of tetragonal (P4mm) PbTiO₃ (001), 17 cation planes thick, ending in TiO₂, at the polar bulk's lattice, between SrO-ended SrRuO₃(001) electrodes, with Sn in place of all the outermost cations at the top face", "model": "It's a periodic stack at 0 K, which starts as one domain with abrupt, coherent interfaces, though the search may move their outermost anions. One slab of the electrode joins the film's top to the next image's bottom, which shorts the capacitor. The cell's area is 15.0 Å², each plane has 1 of the film's cations, and the electrodes are strained onto it. All but three planes at each face of the film move sideways as one, so in its middle the octahedra can't tilt, nor the film polarise in its plane. Each electrode is centred on the fourfold axis of a simple perovskite's cell, and the stack is held to whatever symmetry it has.", "method": "Plane-wave PAW DFT in VASP 6.6.1 at 520 eV, with 6 irreducible k-points, Gaussian smearing of 0.15 eV and no spin. For each face the learned potential PET-MAD proposed structures, from the registries that keep a simple perovskite's fourfold axis, at one orientation of the electrode. The whole stack's atoms and its third cell vector were then relaxed in r²SCAN+rVV10, with PET-MAD proposing the steps. Every other method is a single point on that structure. A barrier is the distance from the Fermi level to the film's band edge, extrapolated to its outermost cations along the straight line of the electrostatic potential at its middle's atoms, whose slope is the field. In a polar (001) fluorite that line is fitted with a tail from each face, which falls to 31% a plane, so its field is the one that the middle would have without the faces' distortions. r²SCAN+rVV10's edges are those of a crystal that repeats the film's middle, on a Γ-centred mesh and without spin–orbit coupling. Each other method's edges are those, moved by its difference from r²SCAN+rVV10 in the bulk. r²SCAN+rVV10, PBEsol, LDA and RPBE, whose gaps are too small, are each self-consistent in the whole stack. The values with HSE06's edges keep r²SCAN+rVV10's potential and Fermi level in the stack. HSE06's shift of the bulk's edges is calculated with the PAW file Pb_d, and everything else with Pb_d_GW. The polarisation is the Berry phase of the crystal that repeats the middle, and the displacement field adds the electrons' response to the film's field, by PBEsol's optical permittivity. A layer's offset is null where it lacks a fifth or more of the bulk's anions. A contact is a pair within 1.2 times the sum of its covalent radii, and isn't a bond where anions lie between two metals.", "known_errors": "These ideal interfaces miss our marks against measured ones, which are rough, oxidised and full of defects. Our 52 barriers with HSE06's edges are a mean of 0.6 eV (28%) off, counting three that we couldn't calculate as wholly wrong, and their changes between electrodes 0.47 eV (94%), with 71% of signs right. In GaN the Fermi level always came out too near the valence band, by up to 1.2 eV. In our own tests, HSE06 in the whole stack differed from its edges alone by a mean of 0.15 eV, and by up to 0.7 (25%). An electrode twice as thick moved two stacks' barriers by up to 0.07 eV (3%), and Quantum ESPRESSO matched VASP's PBEsol barriers to a mean of 0.01 eV (under 1%). The barriers' changes on switching also miss our mark. Eight are a mean of 0.7 eV (130%) from measured ones, which is worse than guessing no change. SrRuO₃'s screening length on BaTiO₃ is 2.1 and 3.4 times two measured ones. An electrode twice as thick moved two stacks' changes by 0.05 eV (14 and 10%). The four built-in voltages that we checked against measurements were a mean of 1.3 V (about 190%) off, and two had the wrong sign. These energies have no measured values to be checked against. Faces of nearly the same energy can have very different barriers, and the search can miss a lower one. Between HfO₂, Hf₀.₅Zr₀.₅O₂ and ZrO₂ on one electrode, beyond the usual shift between those films, 30% of the barriers differed by over 0.25 eV (14% of their mean), and the worst by 2.5 eV, which can reverse the change on switching. So such a difference may come from the face that was found, and not from the film or electrode.", "numerical_checks": {"polarised_upwards": "The relaxation took 17 DFT points, and left a largest force of 0.041 eV/Å. A single point with spin ended with moments of up to 1.52 µB, on Ru, and an energy 0.707 eV a cell lower. A finer k-mesh moves PBEsol's barriers by up to 0.077 eV (4.5% of its gap), and the voltage across the film from -1.162 to -1.110 V (by 4%). Spin moves r²SCAN+rVV10's barriers by up to 0.202 eV (9.9% of its gap), and the voltage across the film from -1.265 to -1.150 V (by 9%).", "polarised_downwards": "The relaxation took 10 DFT points, and left a largest force of 0.034 eV/Å. A single point with spin ended with moments of up to 1.61 µB, on Ru, and an energy 0.772 eV a cell lower. A finer k-mesh moves PBEsol's barriers by up to 0.090 eV (5.3% of its gap), and the voltage across the film from 1.234 to 1.161 V (by 6%). Spin moves r²SCAN+rVV10's barriers by up to 0.188 eV (9.2% of its gap), and the voltage across the film from 1.497 to 1.299 V (by 13%)."}, "doubts": ["In the capacitor that it's compared with, spin moves r²SCAN+rVV10's barriers by up to 0.232 eV (11.3% of its gap), and the voltage across the film from -1.476 to -1.294 V (by 12%).", "Some of these results are doubtful; see the notes after them."], "the_film's_bulk": {"lattice": "stress-free", "atoms_in_its_cell": 5, "that_cell's_r²SCAN+rVV10_edges_A": [3.879, 3.879, 4.179], "angles_deg": [90.0, 90.0, 90.0], "gaps_eV": {"r²SCAN+rVV10": 2.04, "PBEsol": 1.7, "LDA": 1.64, "RPBE": 1.78, "TASK": 2.55, "HSE06": 2.94}, "the_polar_phase's_r²SCAN+rVV10_polarisation_across_the_film_uC_per_cm2": 91.8, "its_PBEsol_optical_permittivity": 6.77}, "the_electrodes": {"crystal": "cubic perovskite SrRuO₃", "face": "SrO-ended SrRuO₃(001)", "r²SCAN+rVV10_bulk_a_b_c_A": [3.919, 3.919, 3.919], "principal_strains_to_fit_the_film_percent": [-1.0, -1.0], "atomic_planes": 7, "atoms_in_its_first_plane": {"Sr": 1, "O": 1}}, "on_switching": {"about": "Each electrode keeps one registry in both polarities, but its bonding can change. The effective screening length is ε₀ times the barrier's change over the displacement field's, and is negative where that bonding outweighs the imperfect screening.", "the_bottom_electrode": {"electron_barrier_with_the_polarisation_pointing_away_less_towards_it_eV": {"the_methods_agree_in_sign": "yes", "PBEsol_on_a_finer_k-mesh": 1.17, "r²SCAN+rVV10_with_spin": 1.33}}, "the_top_electrode": {"electron_barrier_with_the_polarisation_pointing_away_less_towards_it_eV": {"the_methods_agree_in_sign": "yes", "PBEsol_on_a_finer_k-mesh": 1.1, "r²SCAN+rVV10_with_spin": 1.12}}, "built-in_voltage_as_the_top's_electron_barrier_less_the_bottom's_interpolated_to_no_displacement_field_V": {"the_methods_agree_in_sign": "yes"}, "mean_of_the_two_electron_barriers_upwards_less_downwards_eV": {"r²SCAN+rVV10": 0.16, "PBEsol": 0.04, "LDA": 0.03, "RPBE": 0.05, "the_methods_agree_in_sign": "too close to tell"}, "energy_polarised_upwards_less_downwards_J_per_m2": {"r²SCAN+rVV10": 0.32, "PBEsol": 0.37, "LDA": 0.25, "RPBE": 0.73, "the_methods_agree_in_sign": "yes", "PBEsol_on_a_finer_k-mesh": 0.38, "r²SCAN+rVV10_with_spin": 0.39}, "r²SCAN+rVV10_voltage_on_the_top_electrode_that_would_make_both_equally_stable_to_first_order_V": -0.36}, "what_the_change_does": {"about": "These are against the same capacitor with no change. The changed face was searched afresh, so they include any change in its reconstruction or registry, which can outweigh a small change's own effect.", "without_the_change": "It stays polar, with 50% of the bulk's polarisation across its middle.", "polarised_upwards": {"outcome": "It stays polar, with 40% of the bulk's polarisation across its middle.", "shift_of_the_top's_electron_barrier_eV": {"r²SCAN+rVV10": 0.05, "PBEsol": -0.03, "LDA": -0.05, "RPBE": -0.03, "the_methods_agree_in_sign": "too close to tell"}}, "polarised_downwards": {"outcome": "It stays polar, with 62% of the bulk's polarisation across its middle.", "shift_of_the_top's_electron_barrier_eV": {"the_methods_agree_in_sign": "yes"}}}, "polarised_upwards": {"outcome": "It stays polar, with 40% of the bulk's polarisation across its middle.", "between_the_outermost_cation_planes_A": 32.01, "barriers_at_the_bottom_and_top_eV": {"HSE06's edges on r²SCAN+rVV10's line-up": {"for_electrons": [1.84, 0.57], "for_holes": [0.96, 2.23]}, "r²SCAN+rVV10": {"for_electrons": [1.31, 0.05], "for_holes": [0.59, 1.85]}, "PBEsol": {"for_electrons": [0.98, -0.18], "for_holes": [0.58, 1.74]}, "LDA": {"for_electrons": [0.94, -0.22], "for_holes": [0.56, 1.72]}, "RPBE": {"for_electrons": [1.05, -0.14], "for_holes": [0.59, 1.78]}, "PBEsol_on_a_finer_k-mesh": {"for_electrons": [1.0, -0.11], "for_holes": [0.55, 1.66]}, "r²SCAN+rVV10_with_spin": {"for_electrons": [1.11, -0.04], "for_holes": [0.79, 1.94]}}, "upward_field_in_the_film_MV_per_cm": {"r²SCAN+rVV10": -4.0, "PBEsol": -3.6, "LDA": -3.6, "RPBE": -3.7}, "r²SCAN+rVV10_in_the_middle": {"upward_polarisation_of_its_structure_at_no_field_uC_per_cm2": 36.9, "upward_displacement_field_uC_per_cm2": 34.6, "strain_across_the_film_percent": -4.5}, "r²SCAN+rVV10_cation_planes_from_the_bottom": {"height_A": [0.0, 2.03, 3.99, 6.01, 7.98, 10.0, 11.97, 13.99, 15.96, 17.98, 19.95, 21.97, 23.93, 25.96, 27.92, 29.95, 32.01], "cations'_offset_above_their_layer's_anions_A": [0.15, 0.15, 0.13, 0.15, 0.13, 0.15, 0.13, 0.15, 0.13, 0.15, 0.13, 0.15, 0.13, 0.15, 0.13, 0.15, 0.19], "that_offset_in_the_bulk_A": [0.34, 0.47, 0.34, 0.47, 0.34, 0.47, 0.34, 0.47, 0.34, 0.47, 0.34, 0.47, 0.34, 0.47, 0.34, 0.47, 0.34], "states_at_the_Fermi_level_per_eV_and_cation": [0.01, 0.0017, 0.00017, 4.8e-05, 1.2e-05, 1.2e-06, 3.8e-07, 5.1e-08, 5.9e-08, 2e-08, 2.6e-07, 6.9e-07, 6.3e-06, 1.4e-05, 0.00039, 0.00055, 0.0032], "cations'_mean_Bader_charge_e": [2.31, 1.44, 2.32, 1.44, 2.32, 1.44, 2.32, 1.44, 2.32, 1.44, 2.32, 1.44, 2.32, 1.44, 2.32, 1.43, 2.62]}, "r²SCAN+rVV10_interfaces": {"bottom": {"outermost_cations_to_the_electrode's_first_plane_A": 2.0, "that_plane's_buckling_A": 0.13, "outermost_non-metals'_heights_beyond_those_cations_A": {"O": [0.15, 0.15]}, "contacts_from_the_film_to_the_electrode": [{"pair": "Ti–O", "per_nm2": 6.6, "shortest_and_mean_A": [2.07, 2.07]}, {"pair": "O–Sr", "per_nm2": 26.6, "shortest_and_mean_A": [2.64, 2.64]}, {"pair": "Ti–Sr", "per_nm2": 26.6, "shortest_and_mean_A": [3.35, 3.35]}, {"pair": "Pb–Sr", "per_nm2": 6.6, "shortest_and_mean_A": [3.96, 3.96]}], "Bader_charge_of_the_electrode's_nearer_half_e_per_nm2": 1.84, "outermost_non-metals'_mean_Bader_charges_e": {"O": -1.29}, "search": "Of 2 structures relaxed on PET-MAD, no other was distinct and low enough to try in DFT."}, "top": {"outermost_cations_to_the_electrode's_first_plane_A": 2.15, "that_plane's_buckling_A": 0.26, "outermost_non-metals'_heights_beyond_those_cations_A": {"O": [-0.19, -0.19]}, "contacts_from_the_film_to_the_electrode": [{"pair": "Sn–O", "per_nm2": 6.6, "shortest_and_mean_A": [2.02, 2.02]}, {"pair": "Sn–Sr", "per_nm2": 26.6, "shortest_and_mean_A": [3.56, 3.56]}], "Bader_charge_of_the_electrode's_nearer_half_e_per_nm2": -0.56, "outermost_non-metals'_mean_Bader_charges_e": {"O": -1.36}, "search": "Of 2 structures relaxed on PET-MAD, no other was distinct and low enough to try in DFT."}}, "r²SCAN+rVV10_structure": {"formula": "Ti8O36Pb8Sn1Sr4Ru3", "cell_A": [[3.879, 0.0, 0.0], [0.0, 3.879, 0.0], [0.0, 0.0, 48.227]], "atoms_x_y_z_A": "O 1.94 1.94 -6.08; Sr 0.00 0.00 -6.02; O 0.00 1.94 -4.08; O 1.94 0.00 -4.08; Ru 1.94 1.94 -4.01; O 1.94 1.94 -2.07; Sr 0.00 0.00 -1.93; O 1.94 0.00 -0.15; O 0.00 1.94 -0.15; Ti 1.94 1.94 0.00; O 1.94 1.94 1.88; Pb 0.00 0.00 2.03; O 1.94 0.00 3.85; O 0.00 1.94 3.85; Ti 1.94 1.94 3.99; O 1.94 1.94 5.87; Pb 0.00 0.00 6.01; O 1.94 0.00 7.84; O 0.00 1.94 7.84; Ti 1.94 1.94 7.98; O 1.94 1.94 9.86; Pb 0.00 0.00 10.00; O 1.94 0.00 11.83; O 0.00 1.94 11.83; Ti 1.94 1.94 11.97; O 1.94 1.94 13.85; Pb 0.00 0.00 13.99; O 1.94 0.00 15.82; O 0.00 1.94 15.82; Ti 1.94 1.94 15.96; O 1.94 1.94 17.84; Pb 0.00 0.00 17.98; O 1.94 0.00 19.81; O 0.00 1.94 19.81; Ti 1.94 1.94 19.95; O 1.94 1.94 21.83; Pb 0.00 0.00 21.97; O 1.94 0.00 23.80; O 0.00 1.94 23.80; Ti 1.94 1.94 23.93; O 1.94 1.94 25.81; Pb 0.00 0.00 25.96; O 1.94 0.00 27.79; O 0.00 1.94 27.79; Ti 1.94 1.94 27.92; O 1.94 1.94 29.80; Pb 0.00 0.00 29.95; O 1.94 0.00 31.83; O 0.00 1.94 31.83; Sn 1.94 1.94 32.01; O 1.94 1.94 34.04; Sr 0.00 0.00 34.29; O 0.00 1.94 36.07; O 1.94 0.00 36.07; Ru 1.94 1.94 36.14; O 1.94 1.94 38.12; Sr 0.00 0.00 38.19; O 0.00 1.94 40.13; O 1.94 0.00 40.13; Ru 1.94 1.94 40.17"}}, "polarised_downwards": {"outcome": "It stays polar, with 62% of the bulk's polarisation across its middle.", "between_the_outermost_cation_planes_A": 32.44, "barriers_at_the_bottom_and_top_eV": {"HSE06's edges on r²SCAN+rVV10's line-up": {"for_electrons": [1.79], "for_holes": [1.06]}, "r²SCAN+rVV10": {"for_electrons": [-0.23, 1.27], "for_holes": [2.18, 0.68]}, "PBEsol": {"for_electrons": [-0.25, 0.98], "for_holes": [1.86, 0.63]}, "LDA": {"for_electrons": [-0.26, 0.92], "for_holes": [1.81, 0.63]}, "RPBE": {"for_electrons": [-0.24, 1.05], "for_holes": [1.93, 0.64]}, "PBEsol_on_a_finer_k-mesh": {"for_electrons": [-0.16, 1.0], "for_holes": [1.77, 0.61]}, "r²SCAN+rVV10_with_spin": {"for_electrons": [-0.22, 1.08], "for_holes": [2.17, 0.87]}}, "r²SCAN+rVV10_in_the_middle": {"upward_polarisation_of_its_structure_at_no_field_uC_per_cm2": -56.9, "upward_displacement_field_uC_per_cm2": -54.1, "strain_across_the_film_percent": -3.4}, "r²SCAN+rVV10_cation_planes_from_the_bottom": {"height_A": [0.0, 1.94, 4.03, 5.98, 8.07, 10.02, 12.1, 14.06, 16.15, 18.1, 20.18, 22.13, 24.22, 26.16, 28.26, 30.15, 32.44], "cations'_offset_above_their_layer's_anions_A": [-0.16, -0.25, -0.2, -0.25, -0.21, -0.25, -0.21, -0.25, -0.21, -0.25, -0.21, -0.25, -0.2, -0.26, -0.18, -0.26, -0.38], "that_offset_in_the_bulk_A": [-0.34, -0.47, -0.34, -0.47, -0.34, -0.47, -0.34, -0.47, -0.34, -0.47, -0.34, -0.47, -0.34, -0.47, -0.34, -0.47, -0.34], "states_at_the_Fermi_level_per_eV_and_cation": [0.076, 0.0024, 0.077, 0.00054, 0.00087, 4.6e-05, 1.4e-05, 5.2e-06, 6e-07, 6.5e-07, 2.5e-06, 9.6e-07, 4e-05, 1.2e-05, 0.00059, 0.00062, 0.0047], "cations'_mean_Bader_charge_e": [2.28, 1.43, 2.31, 1.44, 2.31, 1.44, 2.31, 1.44, 2.31, 1.44, 2.31, 1.44, 2.32, 1.44, 2.32, 1.4, 2.58]}, "r²SCAN+rVV10_interfaces": {"bottom": {"outermost_cations_to_the_electrode's_first_plane_A": 1.93, "that_plane's_buckling_A": 0.24, "outermost_non-metals'_heights_beyond_those_cations_A": {"O": [-0.16, -0.16]}, "contacts_from_the_film_to_the_electrode": [{"pair": "Ti–O", "per_nm2": 6.6, "shortest_and_mean_A": [1.81, 1.81]}, {"pair": "O–Sr", "per_nm2": 26.6, "shortest_and_mean_A": [2.95, 2.95]}, {"pair": "Ti–Sr", "per_nm2": 26.6, "shortest_and_mean_A": [3.43, 3.43]}, {"pair": "Pb–Sr", "per_nm2": 6.6, "shortest_and_mean_A": [4.0, 4.0]}], "Bader_charge_of_the_electrode's_nearer_half_e_per_nm2": 0.11, "outermost_non-metals'_mean_Bader_charges_e": {"O": -1.29}, "search": "Of 2 structures relaxed on PET-MAD, no other was distinct and low enough to try in DFT."}, "top": {"outermost_cations_to_the_electrode's_first_plane_A": 2.24, "that_plane's_buckling_A": 0.2, "outermost_non-metals'_heights_beyond_those_cations_A": {"O": [0.38, 0.38]}, "contacts_from_the_film_to_the_electrode": [{"pair": "Sn–O", "per_nm2": 6.6, "shortest_and_mean_A": [2.34, 2.34]}, {"pair": "O–Sr", "per_nm2": 26.6, "shortest_and_mean_A": [2.62, 2.62]}, {"pair": "Sn–Sr", "per_nm2": 26.6, "shortest_and_mean_A": [3.47, 3.47]}], "Bader_charge_of_the_electrode's_nearer_half_e_per_nm2": 2.31, "outermost_non-metals'_mean_Bader_charges_e": {"O": -1.35}, "search": "Of 2 structures relaxed on PET-MAD, no other was distinct and low enough to try in DFT."}}, "r²SCAN+rVV10_structure": {"formula": "Sn1O36Pb8Ti8Sr4Ru3", "cell_A": [[3.879, 0.0, 0.0], [0.0, 3.879, 0.0], [0.0, 0.0, 48.672]], "atoms_x_y_z_A": "Ru 1.94 1.94 -7.92; O 0.00 1.94 -7.87; O 1.94 0.00 -7.87; Sr 0.00 0.00 -5.96; O 1.94 1.94 -5.87; Ru 1.94 1.94 -3.89; O 0.00 1.94 -3.80; O 1.94 0.00 -3.80; Sr 0.00 0.00 -2.06; O 1.94 1.94 -1.81; Ti 1.94 1.94 0.00; O 1.94 0.00 0.16; O 0.00 1.94 0.16; Pb 0.00 0.00 1.94; O 1.94 1.94 2.19; Ti 1.94 1.94 4.03; O 1.94 0.00 4.23; O 0.00 1.94 4.23; Pb 0.00 0.00 5.98; O 1.94 1.94 6.23; Ti 1.94 1.94 8.07; O 1.94 0.00 8.27; O 0.00 1.94 8.27; Pb 0.00 0.00 10.02; O 1.94 1.94 10.27; Ti 1.94 1.94 12.10; O 1.94 0.00 12.31; O 0.00 1.94 12.31; Pb 0.00 0.00 14.06; O 1.94 1.94 14.31; Ti 1.94 1.94 16.15; O 1.94 0.00 16.35; O 0.00 1.94 16.35; Pb 0.00 0.00 18.10; O 1.94 1.94 18.34; Ti 1.94 1.94 20.18; O 1.94 0.00 20.39; O 0.00 1.94 20.39; Pb 0.00 0.00 22.13; O 1.94 1.94 22.38; Ti 1.94 1.94 24.22; O 1.94 0.00 24.42; O 0.00 1.94 24.42; Pb 0.00 0.00 26.16; O 1.94 1.94 26.41; Ti 1.94 1.94 28.26; O 1.94 0.00 28.44; O 0.00 1.94 28.44; Pb 0.00 0.00 30.15; O 1.94 1.94 30.41; Sn 1.94 1.94 32.44; O 1.94 0.00 32.81; O 0.00 1.94 32.81; Sr 0.00 0.00 34.57; O 1.94 1.94 34.77; Ru 1.94 1.94 36.69; O 0.00 1.94 36.78; O 1.94 0.00 36.78; Sr 0.00 0.00 38.70; O 1.94 1.94 38.78"}}, "notes_on_the_results": {"doubts": ["With the film polarised upwards, spin moves r²SCAN+rVV10's barriers by up to 0.202 eV (9.9% of its gap), and the voltage across the film from -1.265 to -1.150 V (by 9%).", "With the film polarised upwards, in r²SCAN+rVV10 a band edge at a face is within 0.3 eV of the Fermi level or past it, so carriers may spill into the film and screen it more than they would with the true gap.", "With the film polarised downwards, spin moves r²SCAN+rVV10's barriers by up to 0.188 eV (9.2% of its gap), and the voltage across the film from 1.497 to 1.299 V (by 13%).", "With the film polarised downwards, in r²SCAN+rVV10 a band edge at a face is past the Fermi level, so carriers have spilled into the film. ", "In the capacitor that it's compared with, in r²SCAN+rVV10 a band edge at a face is within 0.3 eV of the Fermi level or past it, so carriers may spill into the film and screen it more than they would with the true gap."]}, "run_times": ["r²SCAN+rVV10 relaxation of the film's bulk crystal in VASP (5 atoms): 538 s on 32 vCPUs (AMD EPYC).", "r²SCAN+rVV10, PBEsol, LDA, RPBE, TASK band edges of the film's bulk crystal in VASP (5 atoms): 48 s on 32 vCPUs (AMD EPYC).", "r²SCAN+rVV10, HSE06 band edges of the film's bulk crystal in VASP (5 atoms): 689 s on 32 vCPUs (AMD EPYC).", "r²SCAN+rVV10 Berry phases and PBEsol optical permittivity of the film's bulk crystal in VASP (5 atoms): 880 s on 32 vCPUs (AMD EPYC).", "r²SCAN+rVV10 relaxation of an electrode's bulk crystal in VASP (5 atoms): 482 s on 16 vCPUs (AMD EPYC).", "search for an interface's structure with the learned potential PET-MAD, 4 runs (35 atoms): 44 to 64 s each on 8 vCPUs (AMD EPYC).", "first relaxation of a capacitor with the learned potential PET-MAD, 3 runs (60 atoms): 15 to 23 s each on 8 vCPUs (AMD EPYC, Intel Xeon).", "r²SCAN+rVV10 relaxation of a capacitor in VASP, with steps from PET-MAD, 4 runs (60 atoms): 1,468 to 3,083 s each on 32 vCPUs (AMD EPYC).", "r²SCAN+rVV10 single point of a capacitor in VASP, with Bader charges by critic2, 3 runs (60 atoms): 436 to 471 s each on 32 vCPUs (AMD EPYC).", "PBEsol, LDA, RPBE single points of a capacitor in VASP, 3 runs (60 atoms): 352 to 480 s each on 32 vCPUs (AMD EPYC, Intel Xeon).", "PBEsol single point of a capacitor in VASP, 3 runs (60 atoms): 489 to 593 s each on 32 vCPUs (AMD EPYC).", "r²SCAN+rVV10 single point of a capacitor with spin in VASP, 3 runs (60 atoms): 1,053 to 1,448 s each on 32 vCPUs (AMD EPYC, Intel Xeon).", "single points of a capacitor in VASP, with no result, 2 runs: 496 to 743 s each on 32 vCPUs (AMD EPYC, Intel Xeon).", "r²SCAN+rVV10 band edges and Berry phase of a crystal that repeats the film's middle in VASP, 3 runs (5 atoms): 114 to 139 s each on 32 vCPUs (AMD EPYC).", "TASK single point of a capacitor in VASP (60 atoms): 376 s on 32 vCPUs (AMD EPYC)."]}